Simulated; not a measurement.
{"formula": "Tl3VS4", "space_group": "I-43m", "property": "an insulator's quasiparticle gap, with spin–orbit coupling", "method": {"name": "G₀W₀ with spin–orbit coupling, starting from the crystal as relaxed in r²SCAN+rVV10", "program": "dft", "run_in": "G₀W₀ with spin–orbit coupling", "as_run": ["G₀W₀ from r²SCAN, by the DFT code, on the structure that r²SCAN+rVV10 relaxed in the DFT code, with the screening's full dependence on frequency and without phonons. Each band edge is then moved as spin–orbit coupling moves it in r²SCAN."], "by_quantity": ["band gap, least direct gap: G₀W₀ from r²SCAN, plus r²SCAN's shift by spin–orbit coupling"], "in_general": "One step of many-body perturbation theory corrects the band edges, usually r²SCAN's. With elements beyond Ni, each then moves as spin–orbit coupling moves it in r²SCAN. Excitons and phonons are left out. On 23 heavy-atom crystals it missed measured gaps by 0.2 eV on average and 0.9 at worst, mostly too wide. Beyond those, CsF's was 0.8 too narrow. Those tests extrapolated the basis, where this calculation takes the DFT code's correction for it, and their errors needn't hold where compact d or f levels form a band edge. The DFT code calculates the quasiparticle levels, and r²SCAN's with and without the coupling. Our own scripts extrapolate the first in k-points, apply the DFT code's correction for the incomplete basis, interpolate them onto the crystal's denser bands, and add the coupling's effect.", "caveats": ["No parameter was fitted to measurement, but r²SCAN is G₀W₀'s usual start here because it came nearest to measured gaps in tests, which may have included this crystal."]}, "notes": ["G₀W₀ from r²SCAN, by the DFT code, on the structure that r²SCAN+rVV10 relaxed in the DFT code, with the screening's full dependence on frequency and without phonons. Each band edge is then moved as spin–orbit coupling moves it in r²SCAN."], "caution": "Some of these results are doubtful; see the notes after them.", "structure": {"cell": {"a": 7.503}, "sites": [["Tl", "6b", 0, 0.5, 0.5], ["V", "2a", 0, 0, 0], ["S", "8c", 0.1657, 0.1657, 0.1657]], "relaxed_in": "r²SCAN+rVV10", "starting_structure": "a measured one from the Crystallography Open Database"}, "values": {"band_gap_by_G₀W₀_plus_r²SCAN's_shift_by_spin–orbit_coupling_in_eV": 2.74, "least_direct_gap_by_G₀W₀_plus_r²SCAN's_shift_by_spin–orbit_coupling_in_eV": 2.74, "excess_of_the_least_direct_gap_over_the_band_gap_by_G₀W₀_plus_r²SCAN's_shift_by_spin–orbit_coupling_in_eV": 0}, "notes_on_the_results": {"notes": ["Band gap in G₀W₀, with spin–orbit coupling: 2.74 eV, direct, at N. Other k-points, in another valley or along a flat band, lie so near an edge in energy that whether the gap is direct is too close to tell. Taken at face value, the valence band is 0.05 eV lower at H than at N. Without the coupling the band gap is 2.76 eV. The steps and the error that follow are of that gap.", "In r²SCAN without rVV10, G₀W₀'s two edge states lie 2.12 eV apart. With bare exact exchange in place of r²SCAN's exchange and correlation they would lie 10.2 eV apart, so screening takes back 7.5 eV. The quasiparticles' weights Z are 0.74 at the top and 0.69 at the bottom.", "Convergence: 32 k-points, with the screening and the empty bands cut off at 100 eV, give an unconverged 3.17 eV between the final edge states. Extrapolating the mesh, from 16 and 32 points, changes that by +0.02 eV. The DFT code's own correction for the incomplete basis, taken from two further runs on that finer mesh, one without it and one with it and with the program's own choice of bands and screening cutoff, changes those states' separation by −0.43 eV. The numerical error is about ±0.25 eV, mostly from the basis. That error's share from the basis isn't measured for this crystal, but is taken as 40% of the correction, and at least 0.25 eV.", "The compact d levels of V converge very slowly with the basis in GW, so where they form a band edge, the gap rests on the DFT code's correction for that basis, and may be off by a few tenths of an eV. But its accuracy isn't established for V, where the error may be larger."], "on_the_method": {"caveats": ["The compact d levels of V converge very slowly with the basis in GW, so where they form a band edge, the gap rests on the DFT code's correction for that basis, and may be off by a few tenths of an eV. But its accuracy isn't established for V, where the error may be larger.", "The numerical error is about ±0.25 eV, mostly from the basis. That error's share from the basis isn't measured for this crystal, but is taken as 40% of the correction, and at least 0.25 eV."], "uncertainty_of_the_calculation": {"band gap": "0.25 eV"}}}, "run_times": {"this_calculation": ["G₀W₀@r²SCAN quasiparticle energies with their ground state, 2 runs (8 atoms, 518 bands, 100 eV screening cutoff): 19 s (16 k-points) and 29 s (32 k-points) on 4 vCPUs (AMD EPYC).", "G₀W₀@r²SCAN quasiparticle energies without the basis correction, with their ground state (8 atoms, 32 k-points, 518 bands, 100 eV screening cutoff): 24 s on 4 vCPUs (Intel Xeon).", "G₀W₀@r²SCAN quasiparticle energies with the basis correction, with their ground state (8 atoms, 32 k-points, 311 bands, 101 eV screening cutoff): 26 s on 4 vCPUs (Intel Xeon).", "r²SCAN+rVV10 single point with band energies (8 atoms, 4×4×4 k-mesh, bands at 3 k-points): 4 s on 4 vCPUs (AMD EPYC).", "r²SCAN single point, 2 runs (8 atoms): 3 s (4×4×4 k-mesh) and 6 s (6×6×6 k-mesh) on 4 vCPUs (AMD EPYC).", "r²SCAN single point with band energies, 2 runs (8 atoms, 4×4×4 k-mesh): 5 s (bands at 16 k-points) and 6 s (bands at 32 k-points) on 4 vCPUs (AMD EPYC).", "r²SCAN+SOC single point with band energies (8 atoms, 4×4×4 k-mesh, with a search for the band edges over many further k-points): 6 s on 16 vCPUs (AMD EPYC).", "Together these used 9.7 vCPU-minutes."]}}